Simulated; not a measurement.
{"formula": "Y2TiIr4Ga3", "space_group": "P-4m2", "property": "relaxed structure and formation energy", "method": {"name": "r²SCAN", "program": "our DFT code", "known_error": "On alloys and other crystals with few anions or none in our tests, it missed measured formation enthalpies by 0.05 eV per atom and volumes by 1.5% on average. Its competing phases and elements may have used any of our builds. Put on one zero, their energies agreed within 0.13 meV per atom in nine of ten, but about one magnetic run in fifty ended in another state."}, "notes": ["A learned potential took the relaxation's first steps, and DFT finished it. No distortion of lower symmetry was looked for, except any that an order of spins or orbitals brings, so the crystal may be unstable against one.", "The values with spin–orbit coupling rest on a further run, with no atom moved. All the others leave it out. In our tests on six compounds, our DFT code and VASP differed by 0.01 eV per atom on average in the coupling's effect on the formation energy.", "The hull is built from a list of measured and predicted phases of these elements, in the same method. Most of those were relaxed by a learned potential and then loosely by DFT, which in a few left the potential's cell as it was.", "In our tests the cohesive energies of 22 transition metals missed by 0.4 eV per atom on average, and a compound carries its elements' errors in proportion.", "The states at the Fermi level are averaged over about 0.1 eV.", "A label such as Ir1 counts that element's sites, in the structure's order.", "Our list of phases has no other structure of this formula, so none was compared."], "structure": {"cell": {"a": 4.125, "c": 10.647}, "sites": [["Y", "2g", 0, 0.5, 0.2722], ["Ti", "1a", 0, 0, 0], ["Ir", "1c", 0.5, 0.5, 0.5], ["Ir", "1d", 0, 0, 0.5], ["Ir", "2g", 0, 0.5, 0.8601], ["Ga", "1b", 0.5, 0.5, 0], ["Ga", "2g", 0, 0.5, 0.6274]], "relaxed_in": "r²SCAN", "before_relaxation": {"source": "a calculated one from the Alexandria database", "space_group": "P-4m2", "cell": {"a": 4.133, "c": 10.814}, "sites": [["Y", "2g", 0, 0.5, 0.2689], ["Ti", "1a", 0, 0, 0], ["Ir", "1c", 0.5, 0.5, 0.5], ["Ir", "1d", 0, 0, 0.5], ["Ir", "2g", 0, 0.5, 0.8595], ["Ga", "1b", 0.5, 0.5, 0], ["Ga", "2g", 0, 0.5, 0.629]]}}, "values": {"formation_energy_eV_per_atom": -0.843, "energy_above_hull_meV_per_atom": 73, "cohesive_energy_eV_per_atom": 5.84, "band_gap_eV": 0.0, "states_at_fermi_level_per_eV_per_atom": 0.49, "unenhanced_sommerfeld_coefficient_mJ_per_K2_per_mol_of_atoms": 1.17, "density_g_per_cm3": 11.03, "volume_Å3_per_atom": 18.11, "magnetic_order": "none", "formation_energy_with_spin_orbit_eV_per_atom": -0.833, "band_gap_with_spin_orbit_eV": 0.0, "states_at_fermi_level_with_spin_orbit_per_eV_per_atom": 0.52, "dimensions_of_bonding": 3, "is_polar": false, "nearest_neighbours_Å": {"Ir–Ga": 2.47, "Ti–Ir": 2.54, "Y–Ga": 3.11}, "neighbours": {"Y": "6 Ga (4 at 3.11 and 2 at 3.56 Å), 8 Ir (4 at 3.18 and 4 at 3.24 Å) and 2 Ti at 3.56 Å", "Ti": "4 Ir at 2.54 Å, 4 Ga at 2.92 Å and 4 Y at 3.56 Å [distorted cuboctahedron]", "Ir1 and Ir2": "4 Ga at 2.47 Å, 4 Ir at 2.92 Å and 4 Y at 3.18 Å [distorted cuboctahedron]", "Ir3": "3 Ga (1 at 2.48 and 2 at 2.54 Å), 2 Ti at 2.54 Å and 4 Y at 3.24 Å", "Ga1": "4 Ir at 2.54 Å, 4 Ti at 2.92 Å and 4 Y at 3.56 Å [distorted cuboctahedron]", "Ga2": "5 Ir (4 at 2.47 and 1 at 2.48 Å) and 4 Y at 3.11 Å"}, "shortest_distances_of_other_pairs_Å": {"Ga–Ga": 3.98}, "lowest_mixture_of_other_formulas": [{"formula": "YIrGa", "space_group": "Pnma", "share_of_atoms": 0.6, "formation_energy_eV_per_atom": -0.944, "structure_is_from": "the Materials Project"}, {"formula": "Ir2TiGa", "space_group": "I4/mmm", "share_of_atoms": 0.4, "formation_energy_eV_per_atom": -0.874, "structure_is_from": "OQMD"}], "energy_above_that_mixture_meV_per_atom": 73}, "notes_on_the_results": {"notes": ["The formation energy is relative to hcp Y (ferromagnetic in r²SCAN, unlike the real metal; the moments lower that metal by about 40 meV per Y atom), ω-Ti (lower in r²SCAN than its usual form), fcc Ir and α-Ga.", "No lower state came from starting with parallel or opposed spins."]}, "run_times": {"relaxation_and_ground_state": ["The learned potential PET-MAD, first guess at the structure, which DFT may not use (10 atoms): 13 s on 4 vCPUs (AMD EPYC).", "Our DFT code, r²SCAN single point, 8 runs (10 atoms): from 15 s (196 k-points, light settings) to 33 s (486 k-points) on 4 vCPUs (Intel Xeon), summing to 3.5 min.", "Our DFT code, r²SCAN single point, 3 runs (20 atoms, spin-polarised, light settings): from 14 s (100 k-points) to 26 s (128 k-points) on 16 vCPUs (AMD EPYC), summing to 58 s.", "Our DFT code, r²SCAN relaxation (10 atoms, 200 k-points, 5 steps): 26 s on 4 vCPUs (Intel Xeon).", "Our DFT code, r²SCAN single point with band energies (10 atoms, 256 k-points, bands at 126 k-points): 10 s on 16 vCPUs (AMD EPYC).", "Our DFT code, r²SCAN single point with density of states (10 atoms, 147 k-points, 1,176-point k-mesh for the density of states): 40 s on 4 vCPUs (Intel Xeon).", "Our DFT code, r²SCAN+SOC single point with density of states (10 atoms, 147 k-points, 1,176-point k-mesh for the density of states): 30 s on 16 vCPUs (AMD EPYC).", "Together these used 45 vCPU-minutes."]}}